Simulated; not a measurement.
{"formula": "La3Ni", "space_group": "Pnma", "property": "relaxed structure and ground state", "method": {"name": "PBE0", "program": "dft", "in_general": "The crystal is relaxed with density functional theory in a plane-wave PAW code, using PBE0, a hybrid functional with a quarter of exact exchange, with spin. DFT starts from a learned potential's guess (PET-MAD or PET-OMat) where that lies near the starting structure, and from the starting structure too where the guess goes far. A few collinear magnetic orders are tried wherever a moment survives, and the relaxation keeps the starting symmetry unless such an order lowers it. All this is at 0 K, for perfectly ordered crystals, without zero-point energy, spin–orbit coupling, a Hubbard U or long-range dispersion forces. Here r²SCAN relaxes each crystal first and searches its magnetic orders. PBE0 then relaxes it again on a coarser k-mesh, and its energy is corrected to the usual mesh by the change that r²SCAN shows between the two. In HSE06, where we tested it, that leaves an error of about 2 meV per atom in an insulator, and up to 20 in a metal. Where both functionals give a crystal no moments and a gap of over 0.15 eV, and r²SCAN shows that the coarser mesh displaces its structure, that is corrected in the same way.", "caveats": ["Elemental Ni's magnetic order and energy are in doubt, since its d orbitals have several states. In our tests in HSE06, a ferromagnet of lower symmetry lay 0.05 eV per atom below the cubic one that was compared."]}, "notes": ["PBE0 began from r²SCAN's result, and ran on a coarser k-mesh. Its energy is corrected to the usual mesh by the change that r²SCAN shows between the two, which in a metal leaves it uncertain by 5 to 20 meV per atom.", "Elemental Ni's magnetic order and energy are in doubt, since its d orbitals have several states. In our tests in HSE06, a ferromagnet of lower symmetry lay 0.05 eV per atom below the cubic one that was compared."], "values": {"volume_Å3_per_atom": 31.04, "density_g_per_cm3": 6.36, "formation_energy_eV_per_atom": -0.189, "band_gap_eV": 0.0, "magnetic_order": "none"}, "structure": {"cell": {"a": 7.154, "b": 10.337, "c": 6.715}, "sites": [["La", "4c", 0.0378, 0.25, 0.1462], ["La", "8d", 0.1676, 0.07, 0.6777], ["Ni", "4c", 0.3807, 0.25, 0.9334]], "relaxed_in": "PBE0", "starting_structure": "a calculated one from the Materials Project", "before_relaxation": {"space_group": "Pnma", "cell": {"a": 7.111, "b": 10.253, "c": 6.682}, "sites": [["La", "4c", 0.0423, 0.25, 0.1447], ["La", "8d", 0.1628, 0.0697, 0.6754], ["Ni", "4c", 0.3789, 0.25, 0.9331]]}}, "notes_on_the_results": {"notes": ["Relaxed La₃Ni: space group Pnma, 16 atoms in the primitive cell, 31.04 Å³ per atom, 6.36 g/cm³", "Neighbours: La1 has 2 Ni at 2.84 and 3.04 Å (142° apart) and 10 La at 3.77 to 3.93 Å. La2 has 3 Ni (1 at 2.87, 1 at 2.96 and 1 at 3.71 Å, the nearest two 96° apart) and 10 La at 3.68 to 3.93 Å. Ni has 8 La (6 at 2.84 to 3.04 and 2 at 3.71 Å).", "Formation energy: −0.189 eV per atom, from double hcp La (space group P6_3/mmc) and fcc Ni (space group Fm-3m, antiferromagnetic in the lowest state that our search found in PBE0, unlike the real metal).", "Magnetism: no moments. r²SCAN gives moments, which didn't survive in PBE0. Weak ones can be lost as a run starts, so that isn't certain.", "r²SCAN had relaxed the crystal to 30.50 Å³ per atom.", "Band gap (PBE0): none, so it is a metal."]}, "run_times": {"this_calculation": ["r²SCAN single point, 10 runs (16 atoms): from 13 s (24 k-points) to 9.4 min (72 k-points, spin-polarised, light settings) on 4 vCPUs, summing to 23 min.", "r²SCAN single point, 6 runs (16 atoms): from 26 s (72 k-points, spin-polarised, light settings) to 76 s (200 k-points, spin-polarised) on 16 vCPUs, summing to 5.1 min.", "r²SCAN relaxation, 2 runs (16 atoms, 90 k-points): 36 s (6 steps) and 3.4 min (spin-polarised, 12 steps) on 16 vCPUs (AMD EPYC).", "PBE0 single point, 3 runs (16 atoms, 24 k-points): from 4.2 min to 21 min (spin-polarised) on 16 vCPUs, summing to 44 min.", "PBE0 relaxation (16 atoms, 24 k-points, 9 steps): 23 min on 16 vCPUs (AMD EPYC).", "Together these used 22 vCPU-hours."]}}